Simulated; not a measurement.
{"formula": "Li2Pd3B", "space_group": "P4_332", "property": "orbital make-up of the electronic states", "method": {"name": "r²SCAN, with Löwdin's projections of the states", "program": "our DFT code", "known_error": "In our tests on 61 crystals, our DFT code and VASP agreed within 0.05 eV on a centre and 1 point on a share nine times in ten, but another choice of orbitals often changes a share by 10 to 60% of itself, and typically moves a centre by 0.1 eV, or by 0.3 for an early metal's d and 0.7 for a metal's p."}, "notes": ["Our DFT code projects the states on free atoms' orbitals, made orthogonal by Löwdin's method, and our own script averages over energy, so counts and shares are approximate.", "A shell's centre is the mean energy of the middle 80% of its filled states, over all its element's atoms, and its marks are the means around their 10% and 90% points. Its count includes its share of the bonds, so a formally empty shell has one too.", "Energies are from the Fermi level, and states are counted down to −12 eV, or −17 for B 2p. A shell may have gaps between its marks, so its centre is a mean and needn't be a level. Weight in a distant band can pull a mark far out, and the centre too.", "Densities of states are of both spins, and are converged to about 5%, except beside narrow peaks and in dips. Those at the Fermi level are averaged over about 0.1 eV, so beside a steep edge they take in its tail.", "The rest of the states lies in shells that aren't named, such as most elements' outer s, or in no orbital, as between the atoms. Most metals' empty p shells aren't projected on, so their neighbours' counts and shares take in part of that weight."], "values": {"filled_shells": {"Pd 4d": {"electrons_per_atom": 9.3, "centre_eV": -3.13, "lower_mark_eV": -5.1, "upper_mark_eV": -1.6}, "B 2p": {"electrons_per_atom": 2.5, "centre_eV": -4.07, "lower_mark_eV": -6.1, "upper_mark_eV": -0.5}}, "states_at_the_fermi_level_per_eV_per_atom": 0.36, "mean_states_per_eV_per_atom_in_ranges_from_the_fermi_level": {"−1.5 to 0 eV": 0.38, "−0.3 to 0 eV": 0.31, "0 to 0.3 eV": 0.35, "0 to 1.5 eV": 0.25}, "shares_at_the_fermi_level_percent": {"Pd 4d": 33, "B 2p": 32, "the rest": 35}, "states_at_the_fermi_level_per_eV_per_atom_of_its_element": {"Pd 4d": 0.24, "B 2p": 0.69}}, "structure": {"cell": {"a": 6.772}, "sites": [["Li", "8c", 0.4454, 0.4454, 0.4454], ["Pd", "12d", 0.125, 0.6938, 0.5562], ["B", "4a", 0.125, 0.125, 0.125]], "relaxed_in": "r²SCAN", "starting_structure": "a measured one from the Crystallography Open Database"}, "ground_state": {"method": "r²SCAN", "program": "our DFT code", "energy_above_hull_meV_per_atom": 0, "magnetic_order": "none"}, "notes_on_the_results": {"notes": ["Within 1.5 eV of the Fermi level the density of states, per eV and atom and averaged over about 0.1 eV, is highest (0.73) at the lower end of that range. Within 1.5 eV of the Fermi level it is lowest (0.13) at the upper end of that range."]}, "run_times": {"this_property": ["Our DFT code, r²SCAN single point with density of states (24 atoms, 6×6×6 k-mesh, 10×10×10 k-mesh for the density of states): 41 s on 16 vCPUs (AMD EPYC)."]}}